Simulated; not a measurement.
{"formula": "Cu2ZnGeSe4", "space_group": "I-4", "property": "second-order optical susceptibility", "method": {"name": "r²SCAN perturbation theory to third order, for the electrons at low frequency with the ions held", "program": "The DFT code, with our own scripts for the figures over directions", "known_error": "The error of these figures isn't known, since our tests against measurement counted no such run."}, "notes": ["The response has local fields but no excitons, and keeps r²SCAN's own gap, which is about 0.3 eV on its k-mesh, though a mesh can miss the band edges.", "Copper's filled 3d levels lie too high in r²SCAN, which often makes the gap far too narrow, so the electrons' response may be several times too large.", "The remaining notes are on the crystal's structure and ground state.", "r²SCAN puts Cu's and Ag's filled d levels too high, so such a compound's gap is typically 0.6 to 1.1 eV too narrow, and can close."], "caution": "Some of these results are doubtful; see the notes after them.", "values": {"powder_d_pm_per_V": null, "largest_d_with_pump_and_harmonic_polarised_alike_pm_per_V": null}, "structure": {"cell": {"a": 5.599, "c": 11.109}, "sites": [["Cu", "2a", 0, 0, 0], ["Cu", "2c", 0, 0.5, 0.25], ["Zn", "2b", 0, 0, 0.5], ["Ge", "2d", 0, 0.5, 0.75], ["Se", "8g", 0.2462, 0.2452, 0.1256]], "relaxed_in": "r²SCAN", "starting_structure": "a calculated one from the Open Quantum Materials Database"}, "ground_state": {"method": "r²SCAN", "program": "dft", "energy_above_hull_meV_per_atom": 3, "magnetic_order": "none"}, "notes_on_the_results": {"notes": ["This run failed a check, so its figures are only in these notes, as calculated, and aren't given as values. In r²SCAN the least direct gap is only 0.31 eV, under our limit of 0.7 eV, below which a response of third order depends strongly on the gap, and may not be converged.", "d = χ⁽²⁾/2 in pm/V, with x, y and z along a, b and c: d₁₄ = +245, d₃₁ = −56.5, and symmetry gives the rest.", "Kurtz and Perry's root mean square over orientations, as for a powder, is 213 pm/V. With the pump and its harmonic polarised alike, d reaches 291 pm/V, at θ = 55° from z and φ = −39° from x.", "The electrons' refractive index at low frequency is 3.421 for light polarised across c and 3.467 along it. Miller's ratio, the powder's d over the cube of the mean susceptibility of 10.8, is 0.168 pm/V. The run bounds its own numerical error at 0.21 pm/V in an entry of d."]}, "run_times": {"this_property": ["r²SCAN DFPT Raman tensors and χ⁽²⁾ with their ground state (8 atoms, 4×4×4 k-mesh, 8×8×8 k-mesh for the density and further k-points of its own for the field's response): 24 min on 16 vCPUs (AMD EPYC)."]}}